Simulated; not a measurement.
{"formula": "Sr2CuZn4Ge3", "space_group": "P-4m2", "property": "plasma frequency and Fermi velocity", "method": {"name": "r²SCAN", "program": "The DFT code and BoltzTraP2 26.3.1", "known_error": "In our tests on 28 metals, its plasma frequencies missed the measured ones by 13% in the median and were mostly too high, most of all in the magnets Fe and FeSn, at 1.7 and 2.6 times the measured."}, "notes": ["BoltzTraP2 interpolated the bands from 252 irreducible k-points. The sums over the Fermi surface are at 300 K, without spin–orbit coupling. The plasma frequency is Drude's, unscreened. All electrons are taken to have one mean free path λ, which isn't calculated. Correlations that make electrons heavier are left out."], "structure": {"cell": {"a": 4.268, "c": 10.717}, "sites": [["Sr", "2g", 0, 0.5, 0.2485], ["Cu", "1a", 0, 0, 0], ["Zn", "1c", 0.5, 0.5, 0.5], ["Zn", "1d", 0, 0, 0.5], ["Zn", "2g", 0, 0.5, 0.8735], ["Ge", "1b", 0.5, 0.5, 0], ["Ge", "2g", 0, 0.5, 0.637]], "relaxed_in": "r²SCAN", "starting_structure": "a calculated one from the Alexandria database"}, "values": {"plasma_frequency_eV": 4.05, "rms_fermi_velocity_1e5_m_per_s": 6.54, "resistivity_times_mean_free_path_1e-16_ohm_m2": 20.8, "lowest_plasma_frequency_eV": 2.93, "highest_plasma_frequency_eV": 4.51, "resistivity_times_mean_free_path_along_best_axis_1e-16_ohm_m2": 16.6, "resistivity_times_mean_free_path_along_worst_axis_1e-16_ohm_m2": 42.0}, "ground_state": {"method": "r²SCAN", "program": "dft", "energy_above_hull_meV_per_atom": 47, "magnetic_order": "none"}, "notes_on_the_results": {"notes": ["The plasma frequency is 4.51 eV in the ab plane and 2.93 along c, with a root mean square of 4.05. On their own k-mesh, these sums have 0.29 states per eV and atom at the Fermi level.", "The resistivity times λ is 16.6 × 10⁻¹⁶ Ω m² in the ab plane and 42.0 along c, with a harmonic mean of 20.8."]}, "run_times": {"this_property": ["r²SCAN single point with band energies (10 atoms, 256 k-points, bands at 50 k-points): 20 s on 4 vCPUs (AMD EPYC).", "r²SCAN single point with band energies, 4 runs (10 atoms, 256 k-points): from 14 s (bands at 112 k-points) to 33 s (bands at 320 k-points) on 16 vCPUs (AMD EPYC), summing to 97 s.", "BoltzTraP2, band interpolation and Boltzmann transport, 3 runs (10 atoms): from 6 s (4 bands, 50 irreducible k-points) to 8 s (5 bands, 112 irreducible k-points) on 4 vCPUs (AMD EPYC), summing to 20 s.", "Together these used 29 vCPU-minutes."]}}